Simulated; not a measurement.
{"formula": "Y6NiSe5", "space_group": "C2/m", "property": "relaxed structure and formation energy", "method": {"name": "r²SCAN", "program": "dft", "known_error": "On compounds other than oxides and halides in our tests, it missed measured formation enthalpies by 0.06 eV per atom and volumes by 1.6% on average. Its competing phases and elements may have used any of our builds. Put on one zero, their energies agreed within 0.13 meV per atom in nine of ten, but about one magnetic run in fifty ended in another state."}, "notes": ["A learned potential took the relaxation's first steps, and DFT finished it. No distortion of lower symmetry was looked for, except any that an order of spins or orbitals brings, so the crystal may be unstable against one.", "The hull is built from a list of measured and predicted phases of these elements, in the same method. Most of those were relaxed by a learned potential and then loosely by DFT, which in a few left the potential's cell as it was.", "In our tests the cohesive energies of 22 transition metals missed by 0.4 eV per atom on average, and a compound carries its elements' errors in proportion.", "The states at the Fermi level are averaged over about 0.1 eV.", "A label such as Y1 counts that element's sites, in the structure's order.", "The formation energy is relative to hcp Y (ferromagnetic in r²SCAN, unlike the real metal; the moments lower that metal by about 40 meV per Y atom), ferromagnetic fcc Ni and trigonal Se.", "Our list of phases has no other structure of this formula, so none was compared."], "structure": {"cell": {"a": 7.091, "b": 12.255, "c": 7.069, "beta": 109.63}, "sites": [["Y", "4i", 0.2298, 0, 0.7636], ["Y", "8j", 0.2304, 0.154, 0.2324], ["Ni", "2a", 0, 0, 0], ["Se", "2d", 0, 0.5, 0.5], ["Se", "4g", 0, 0.3344, 0], ["Se", "4h", 0, 0.1767, 0.5]], "relaxed_in": "r²SCAN", "before_relaxation": {"source": "a calculated one from the Alexandria database", "space_group": "C2/m", "cell": {"a": 7.099, "b": 12.27, "c": 7.078, "beta": 109.69}, "sites": [["Y", "4i", 0.2329, 0, 0.7599], ["Y", "8j", 0.2326, 0.1563, 0.234], ["Ni", "2a", 0, 0, 0], ["Se", "2d", 0, 0.5, 0.5], ["Se", "4g", 0, 0.3349, 0], ["Se", "4h", 0, 0.1766, 0.5]]}}, "values": {"formation_energy_eV_per_atom": -1.799, "energy_above_hull_meV_per_atom": 0, "cohesive_energy_eV_per_atom": 5.3, "band_gap_eV": 0.0, "states_at_fermi_level_per_eV_per_atom": 0.28, "unenhanced_sommerfeld_coefficient_mJ_per_K2_per_mol_of_atoms": 0.67, "density_g_per_cm3": 5.67, "volume_Å3_per_atom": 24.11, "magnetic_order": "none", "dimensions_of_bonding": 3, "is_polar": false, "nearest_neighbours_Å": {"Y–Ni": 2.67, "Y–Se": 2.89}, "neighbours": {"Y1": "1 Ni at 2.70 Å and 5 Se (2 at 2.90, 2 at 2.96 and 1 at 3.09 Å)", "Y2": "1 Ni at 2.67 Å and 5 Se at 2.89 to 3.02 Å", "Ni": "6 Y (4 at 2.67 and 2 at 2.70 Å) [octahedron]", "Se1": "6 Y (4 at 2.89 and 2 at 3.09 Å)", "Se2": "6 Y (2 at 2.90 and 4 at 2.91 Å)", "Se3": "6 Y (2 at 2.90, 2 at 2.96 and 2 at 3.02 Å)"}, "shortest_distances_of_other_pairs_Å": {"Y–Y": 3.77}, "lowest_mixture_of_other_formulas": [{"formula": "Y5NiSe4", "space_group": "I4/m", "share_of_atoms": 0.833, "formation_energy_eV_per_atom": -1.709, "structure_is_from": "Alexandria"}, {"formula": "YSe", "space_group": "Fm-3m", "share_of_atoms": 0.167, "formation_energy_eV_per_atom": -2.008, "structure_is_from": "the Materials Project"}], "energy_above_that_mixture_meV_per_atom": -40}, "notes_on_the_results": {"notes": ["Through its 5 Se, each Y shares edges with 8 Y, and corners with 9 Y (Y–Se–Y 80 to 180°). That count leaves out Ni.", "The relaxed crystal is itself among the listed phases, one from Alexandria.", "No lower state came from starting with parallel spins.", "It has no gap, as the valence and conduction bands overlap, by at least 0.33 eV."]}, "run_times": {"relaxation_and_ground_state": ["The learned potential PET-OMat, first guess at the structure, which DFT may not use (12 atoms): 10 s on 4 vCPUs (AMD EPYC).", "r²SCAN single point (12 atoms, 36 k-points, spin-polarised): 45 s on 4 vCPUs (AMD EPYC).", "r²SCAN single point, 4 runs (12 atoms): from 9 s (180 k-points, light settings) to 43 s (288 k-points) on 16 vCPUs, summing to 85 s.", "r²SCAN relaxation (12 atoms, 135 k-points, 5 steps): 11 s on 16 vCPUs (AMD EPYC).", "r²SCAN single point with band energies, 3 runs (12 atoms, 180 k-points): from 12 s (bands at 37 k-points) to 25 s (bands at 230 k-points) on 16 vCPUs (AMD EPYC), summing to 51 s.", "Together these used 43 vCPU-minutes."]}}